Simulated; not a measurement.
{"formula": "Sr8ZnGa2", "space_group": "C2/m", "property": "electric field gradients and quadrupole couplings", "method": {"name": "r²SCAN", "program": "dft", "known_error": "These runs use the DFT code's usual PAW data, as the ground state did."}, "notes": ["The gradients are for atoms at rest. Vzz is the tensor's principal value of largest size. A coupling is the size of eQVzz/h, for the isotope's tabulated quadrupole moment Q (Stone, IAEA, INDC(NDS)-0833, 2021). A site's number counts its element's sites in the structure's order.", "The gradients are those of the magnetic state, whose order, uneven filling of the orbitals or slight distortion can give a site a gradient or an asymmetry that the structure's symmetry forbids. Where it makes a site's atoms differ, the largest is given. An NQR line leaves out the hyperfine field of that order, which would split it."], "caution": "Some of these results are doubtful; see the notes after them.", "values": {"sites": {"Sr1": {"Vzz_1e21_V_per_m2": 3.74, "asymmetry": 0.58, "isotope": "87Sr", "quadrupole_coupling_size_MHz": 27.6, "highest_NQR_line_MHz": 4.47}, "Sr2": {"Vzz_1e21_V_per_m2": -0.61, "asymmetry": 0.09, "isotope": "87Sr", "quadrupole_coupling_size_MHz": 4.53, "highest_NQR_line_MHz": 0.755}, "Sr3": {"Vzz_1e21_V_per_m2": 1.68, "asymmetry": 0.69, "isotope": "87Sr", "quadrupole_coupling_size_MHz": 12.4, "highest_NQR_line_MHz": 1.98}, "Sr4": {"Vzz_1e21_V_per_m2": -3.66, "asymmetry": 0.9, "isotope": "87Sr", "quadrupole_coupling_size_MHz": 27.0, "highest_NQR_line_MHz": 4.19}, "Zn": {"Vzz_1e21_V_per_m2": 1.72, "asymmetry": 0.97, "isotope": "67Zn", "quadrupole_coupling_size_MHz": 5.06, "highest_NQR_line_MHz": 1.35}, "Ga": {"Vzz_1e21_V_per_m2": -4.58, "asymmetry": 0.7, "Vzz_axis": "along b", "isotope": "69Ga", "quadrupole_coupling_size_MHz": 18.9, "highest_NQR_line_MHz": 10.2}}}, "structure": {"cell": {"a": 20.401, "b": 5.59, "c": 7.883, "beta": 107.63}, "sites": [["Sr", "4i", 0.0968, 0, 0.4454], ["Sr", "4i", 0.17, 0, 0.9643], ["Sr", "4i", 0.293, 0, 0.6804], ["Sr", "4i", 0.4638, 0, 0.2043], ["Zn", "2a", 0, 0, 0], ["Ga", "4i", 0.3151, 0, 0.2927]], "relaxed_in": "r²SCAN", "starting_structure": "a calculated one from the Alexandria database"}, "ground_state": {"method": "r²SCAN", "program": "dft", "energy_above_hull_meV_per_atom": null, "magnetic_order": "ferromagnetic", "kind_of_order_is_decided_in_this_method": false}, "notes_on_the_results": {"notes": ["At Sr1, Sr2, Sr3, Sr4 and Zn, a coarser mesh of k-points may change the gradient by up to a quarter, or by 0.04 × 10²¹ V/m² where it is small.", "Where the asymmetry is near 1, Vzz's sign and axis say little.", "The remaining notes are on the crystal's structure and ground state.", "The magnetic order is undecided, since a rougher run with opposed spins, which are slight within the atomic spheres, ended near or below parallel spins and wasn't followed up. DFT often gives a metal weak moments that the real one lacks, so this one's may not be real.", "We don't give the energy above the hull, which is in doubt."]}, "run_times": {"this_property": ["r²SCAN single point with electric field gradients (11 atoms, 480 k-points, spin-polarised): 3.8 min on 16 vCPUs (Intel Xeon).", "r²SCAN single point with electric field gradients on a coarser k-mesh as a check (11 atoms, 200 k-points, spin-polarised): 62 s on 16 vCPUs (Intel Xeon).", "Together these used 78 vCPU-minutes."]}}